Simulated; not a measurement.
{"formula": "Sr2CrF8", "space_group": "C2/m", "property": "a calculation that gave no result", "of": {"calculation": "the dielectric response"}, "method": {"name": "the dielectric response, for the crystal as relaxed in r²SCAN+U (U = 1 eV on Cr)", "program": "dft"}, "notes": ["Perturbation theory here doesn't take r²SCAN+U with spin. So this calculation moves atoms for the vibrations and the Born charges, and takes the electronic permittivity from HSE06, or failing that from PBEsol. It also repeats the whole in PBEsol, for comparison.", "The remaining notes are on the crystal's structure and ground state.", "In our tests on five chlorides and bromides, the gap in r²SCAN with a U was up to 1.5 eV too narrow. We have tested no fluoride, whose gap may be several eV too narrow.", "r²SCAN+U can choose the wrong magnetic order, or give one to a crystal that really has none."], "caution": "The crystal's structure or ground state is in some doubt; see the notes after the results.", "structure": {"cell": {"a": 9.916, "b": 7.504, "c": 4.685, "beta": 110.28}, "sites": [["Sr", "4i", 0.3366, 0, 0.6396], ["Cr", "2a", 0, 0, 0], ["F", "4i", 0.1114, 0, 0.7732], ["F", "4i", 0.4062, 0, 0.1901], ["F", "8j", 0.12, 0.171, 0.2487]], "relaxed_in": "r²SCAN+U (U = 1 eV on Cr)", "starting_structure": "a calculated one from the Alexandria database"}, "ground_state": {"method": "r²SCAN+U", "program": "dft", "energy_above_hull_meV_per_atom": 17, "magnetic_order": "ferromagnetic", "kind_of_order_is_decided_in_this_method": false}, "notes_on_the_results": {"notes": ["With an atom moved, the magnetic atoms' orbitals changed their filling, so the response couldn't be followed.", "The remaining notes are on the crystal's structure and ground state.", "The magnetic order is undecided, since the lowest states are too close to rank with confidence.", "The gap depends on the order: in r²SCAN+U and on the same k-points, another state, with opposed spins and no net moment, has a gap that is 0.14 eV wider."]}, "run_times": {"this_calculation": ["r²SCAN+U single point with Berry-phase polarisation, 2 runs (11 atoms, 288 k-points, spin-polarised): 16 s to 2.2 min each on 16 vCPUs (Intel Xeon)."]}}